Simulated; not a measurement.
{"step": "PtCl2(CO)2* → PtCl(CO)2* + Cl*", "covered_by": "H*, 4 in the cell, or 2.5 a nm²", "face": "PtSi(011)", "about": "Part of a network of reactions for the thermal atomic layer deposition of PtSi on itself. The slab was cut from the crystal at rev-vdW-DF2's lattice (a = 5.657, b = 3.626, c = 5.967 Å), and is 8.2 Å thick, with its lowest 50% of atoms held and Si outermost. In rev-vdW-DF2 it had the lowest surface energy of 37 endings of 9 low-index faces that aren't polar, each in its smallest cell, at chemical potentials midway between those of the film's equilibria with its two neighbouring solids. In rev-vdW-DF2's tests of this slab with Cl, CO and an adatom, a finer k-mesh than the energies' moved an energy of adsorption by up to 0.02 eV (1.4%), and more held layers by 0.11 eV (9.7%), where the percentages are of those energies' mean size.", "method": "Plane-wave PAW DFT in our DFT code. rev-vdW-DF2 made the structures and vibrations, from starts that learned potentials proposed, and r²SCAN+rVV10, optB88-vdW and RPBE are single points on those structures. optB88-vdW is close kin to rev-vdW-DF2, so their agreement shows little. RPBE has no dispersion, so it binds large fragments too weakly, to the slab and to each other. A star marks what is adsorbed. Energies are electronic, with no zero-point energy unless they say so. PET-MAD ran with D3 dispersion. The slab is Pt48Si48, with its lowest 48 atoms held, in a cell of 1.58 nm² by 27.5 Å, with a dipole correction. Its k-mesh is 2×2 shifted for structures and 2×2 shifted for energies, which are extrapolated from a Gaussian smearing of 0.2 eV. Each energy had a search for lower electronic states. rev-vdW-DF2's also tested for a magnet, and the other methods have spin only where it found one. In a bond or a structure the slab's atoms are marked (s) and the layer's (l), and z is from the slab's highest atom under the layer alone. Atoms count as bonded within 1.22 times the sum of their covalent radii plus 0.1 Å, and hollows of different stacking aren't told apart. Wavenumbers are with the slab held still, so by the reduced mass the stretch of a bond to one of its atoms is too low, by up to about half where that atom is much the lighter. The layer is held still too, so the stretch of a heavy atom's bond to one of its light atoms can be several times too low. The layer's copies are spectators, and whatever the equation names is added to them. Every structure has that same count, which stay whole on the slab but are arranged anew, and its energy is taken against the layer alone, as its own search arranged it, which needn't be the lowest way. What is added can squeeze the spectators into the rest of a small cell, which can cost more than on a wide face at this coverage. Only a metal atom that is added, bare or in a complex, may bond to spectators, and not if one of its ligands is their like. Any other bond to one counts as another species, and so as another step. Whether such a layer would form, or last at a process's temperature, isn't tested here. Each reactant and product is at its lowest found, in a cell of its own with the whole layer. But PtCl2(CO)2* was sought by landing the free molecule, so a lower form may lie behind a barrier. A path may pass through such a form, and the values still count from the given one.", "the_layer_alone_in_rev-vdW-DF2": {"copies_by_their_bonds": {"H to 1 Si": 4}}, "search": "The learned potential PET-MAD began 18 scans and 40 guesses with the bonds half made, tried tops in 96 further arrangements of the spectators, and refined the lowest. DFT tried 4 of its lowest paths, and a lower one may exist. Moves between sites, of the spectators too, are taken to be faster than the step.", "known_errors": ["Against 15 barriers of small molecules on Ru, Rh, Ir and NiAl, derived from measurements (three are those of functionals that match molecular beams, one of them RPBE), the mean absolute error was 0.41 eV (46% of the mean size) in rev-vdW-DF2, 0.50 (55%) in r²SCAN+rVV10, 0.35 (39%) in optB88-vdW and 0.16 (18%) in RPBE. On average rev-vdW-DF2 put the 7 from the gas 0.56 eV (77%) too low, the 5 splittings on the surface 0.29 eV (31%) too low and the 3 recombinations 0.28 eV (22%) too high. In rev-vdW-DF2, 29 differences between them of over 0.2 eV (0.87 on average) were 58% off, and 86% had the right sign. So rev-vdW-DF2 missed our pass mark (0.2 eV and 25%, with differences under 50% off and 85% right in sign). RPBE met it. Trends between faces are barely tested. No measured case had a halogen, a precursor or a large ligand, or was on Mo or a silicide.", "In all 26 whole reactions that were checked against tabulated enthalpies (of metal halides, carbonyls and RuO₄), all four methods put the way from the gaseous precursor to the film too far uphill, by a mean 1.6 to 1.9 eV a molecule (47% to 57% of the mean size). Their spread doesn't show this error, and how it's shared among the steps is unknown.", "That check is of clean faces. Among spectators only two values were checked, water's binding among O on Ru and CO's barrier to burning among O on Rh (with 0.44 of a layer, against the measured 0.5), and the mean absolute error was 0.18 eV (20% of the mean size) in rev-vdW-DF2, 0.33 (37%) in r²SCAN+rVV10, 0.18 (21%) in optB88-vdW and 0.27 (30%) in RPBE. These are too few for a pass.", "A lower arrangement may exist. A fragment that is no step's reactant has seldom had such a start.", "Of 161 random states and tops on covered faces, a search twice as long from another seed found one lower by over 0.1 eV for 29 (18%), by 1.12 eV at most, and only a higher one for 25. It found one for 1 of the 2 that had none.", "In 14 random cases with no spin in the narrower cells, VASP's r²SCAN+rVV10 gave the saddles' heights over their two ends within 0.008 eV of this program's on average (1.0% of their mean size), and 0.04 eV at worst."], "outcome": "On the lowest proposed path DFT found no saddle, and its start relaxed straight to the products. The top is no stationary point: DFT relaxed it with its reacting coordinates held where PET-MAD's path was highest, and with springs on any other bond within the adsorbate that was about to part.", "in_rev-vdW-DF2": {"apart": {"PtCl2(CO)2*": "Pt to 1 Pt and 1 Si; C to 1 Si; Cl to 1 Pt (×2)"}, "along_the_path": {"top": {"eV_against_the_top_on_the_structures_mesh": 0.0, "parting_Pt1–Cl7_Å": 3.04, "bonded": "C to 1 Si; Cl to 1 Si"}, "after": {"eV_against_the_top_on_the_structures_mesh": -0.17, "parting_Pt1–Cl7_Å": 3.65, "bonded": "C to 1 Si; Cl to 1 Si"}}, "at_the_top": {"bonds_to_the_slab_Å": {"C2–Si(s)": [1.98], "Cl7–Si(s)": [2.09]}, "own_bonds_Å": {"Pt1–C2": 2.0, "C2–O3": 1.19, "Pt1–C4": 1.86, "C4–O5": 1.15, "Pt1–Cl6": 2.29}, "bader_charge_e": -1.44, "bader_charges_e": {"Pt1": 0.39, "C2": 0.48, "O3": -1.06, "C4": 1.03, "O5": -1.08, "Cl6": -0.49, "Cl7": -0.7}, "work_function_eV": {"the_layer_alone": 4.96, "with_it": 5.28}, "wavenumbers_cm-1": "12i 20 28 40 50 73 81 88 92 131 243 309 331 349 409 463 486 510 646 1757 2050", "to_the_nearest_spectators_Å": ["Cl6–H(l) 3.85", "O3–H(l) 4.03", "O5–H(l) 4.13"], "structure_Å": "Pt1 0.00 0.00 2.92; C2 1.63 0.25 1.79; O3 2.76 0.20 2.14; C4 0.76 -1.48 3.74; O5 1.23 -2.39 4.26; Cl6 -1.18 1.87 2.33; Cl7 -2.16 -1.91 1.95; Si(s) 0.99 0.51 -0.07; Si(s) -1.56 -2.05 -0.05; H(l) 1.86 4.05 1.43; H(l) 6.63 1.11 1.44; H(l) 2.96 -4.87 1.44"}}, "notes": ["On the clean face's lowest proposed path DFT found no saddle, as it only falls towards the products, so there is no top to compare.", "Where a top lies below the reactants or the products, the barrier is only the rise to the higher of those."], "doubts": ["The barrier to getting through the layer from the gas has no estimate here, and may be what limits this step.", "Some of these results are doubtful; see the notes after them."], "notes_on_the_results": {"doubts": ["PtCl2(CO)2* has a pose 0.25 eV lower in rev-vdW-DF2 that counts as broken, though its Pt–Cl distance is only 2.92 Å, so its energy depends on where a bond is taken to end.", "In rev-vdW-DF2 3 of 6 starts of PtCl2(CO)2* didn't stay as they were. The lowest of those became PtCl(CO)2* + Cl*, 0.35 eV below the given state, which may be short-lived.", "On PET-MAD 14 of 56 starts of PtCl2(CO)2* broke up, so it may split where it reaches the slab, as most of those starts put it in a ready hole in the layer. Its state is only the lowest that stayed whole."]}, "run_times": ["a search for a fragment's layers with the learned potential PET-MAD (133 atoms): 5,691 s on 16 vCPUs (AMD EPYC).", "anneals by molecular dynamics, and relaxations with a learned potential, and not DFT (100 atoms): 104 s on one shared H100.", "relaxations with a learned potential, and not DFT (100 atoms): 1 s on one shared H100.", "rev-vdW-DF2 relaxation of a slab in our DFT code, 4 runs (100 atoms): 81 to 150 s each on 16 vCPUs (AMD EPYC).", "rev-vdW-DF2 single point on a slab in our DFT code, with a search for lower electronic states, 4 runs (100 to 107 atoms): 68 to 984 s each on 16 vCPUs (AMD EPYC, Intel Xeon).", "a search for a fragment's poses with the learned potential PET-MAD (103 atoms): 3,797 s on 16 vCPUs (Intel Xeon).", "a search for a step's saddles with the learned potential PET-MAD, 2 runs (103 to 107 atoms): 2,173 to 3,489 s each on 16 vCPUs (Intel Xeon).", "a search for a fragment's poses among spectators with the learned potential PET-MAD (107 atoms): 1,365 s on 16 vCPUs (Intel Xeon).", "rev-vdW-DF2 search for a saddle and its ends in our DFT code, with the learned potential PET-MAD choosing the steps (107 atoms): 1,639 s on 16 vCPUs (AMD EPYC).", "r²SCAN+rVV10 single point on a slab in our DFT code, with a search for lower electronic states, 2 runs (100 to 107 atoms): 440 to 662 s each on 16 vCPUs (Intel Xeon).", "optB88-vdW single point on a slab in our DFT code, with a search for lower electronic states, 2 runs (100 to 107 atoms): 57 to 127 s each on 16 vCPUs (AMD EPYC, Intel Xeon).", "RPBE single point on a slab in our DFT code, with a search for lower electronic states, 2 runs (100 to 107 atoms): 45 to 51 s each on 16 vCPUs (AMD EPYC, Intel Xeon).", "rev-vdW-DF2 force constants of an adsorbate by finite differences in our DFT code, 2 runs (107 atoms): 382 to 504 s each on 16 vCPUs (AMD EPYC)."]}